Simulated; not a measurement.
{"formula": "Y8GeTe3Se3", "space_group": "R-3m", "property": "band gap", "method": {"name": "HSE06, without phonons or spin–orbit coupling, but for the values that name the coupling", "program": "dft", "known_error": "In our tests HSE06 closed several narrow gaps, of up to 0.3 eV, and an optical one of 0.75 eV. A zero can also be false where the real crystal has a lower symmetry."}, "notes": ["The calculation keeps the crystal's symmetry, so it could miss a gap that needs orbitals or charges to order, or atoms to pair."], "values": {"band_gap_eV": 0.0, "band_gap_with_spin_orbit_eV": 0.0}, "structure": {"cell": {"a": 8.284, "c": 20.846}, "sites": [["Y", "6c", 0, 0, 0.261], ["Y", "18h", 0.1657, 0.8343, 0.0746], ["Ge", "3a", 0, 0, 0], ["Te", "9d", 0.5, 0, 0.5], ["Se", "9e", 0.5, 0, 0]], "relaxed_in": "r²SCAN+rVV10", "starting_structure": "a calculated one from the Alexandria database"}, "ground_state": {"method": "r²SCAN+rVV10", "program": "dft", "energy_above_hull_meV_per_atom": 64, "band_gap_eV": 0.0, "band_gap_with_spin_orbit_eV": 0.0, "magnetic_order": "none"}, "notes_on_the_results": {"notes": ["When HSE06 is made self-consistent with spin–orbit coupling, there is still no gap."]}, "run_times": {"this_property": ["HSE06 single point with band energies (15 atoms, 50 k-points, bands at 12 k-points): 2.4 min on 16 vCPUs (Intel Xeon).", "r²SCAN+SOC single point with band energies (15 atoms, 4×4×4 k-mesh, with a search for the band edges over many further k-points): 39 s on 16 vCPUs (Intel Xeon).", "HSE06+SOC single point with band energies (15 atoms, 50 k-points, bands at 5 k-points): 14 min on 16 vCPUs (Intel Xeon).", "r²SCAN single point (15 atoms, 3×3×3 k-mesh): 11 s on 4 vCPUs (Intel Xeon).", "r²SCAN single point (15 atoms, 6×6×6 k-mesh): 8 s on 16 vCPUs (AMD EPYC).", "r²SCAN single point with band energies (15 atoms, 5×5×5 k-mesh, bands at 65 k-points): 10 s on 16 vCPUs (Intel Xeon).", "Together these used 4.7 vCPU-hours."]}}